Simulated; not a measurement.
{"material": "amorphous SiO₂/largely crystalline HfO₂ with an oxide layer of 75% Rb and 25% Mg", "family": "dipole layers between amorphous silica and largely crystalline hafnia", "design": {"dopant": "Rb", "codopant": "Mg", "share": 25}, "added_cations_1e14_per_cm2": {"Mg": 1.81, "Rb": 5.44}, "method": "Learned potentials made this structure. NEP89 quenched the two films, and PET-MAD relaxed them, and then, with every mass set to 25 u, melted the middle of the stack at 5000 K, held it at 3200 K for 4.5 ps, cooled it to 1400 K in 9 ps and then to 100 K, and relaxed it. r²SCAN at 500 eV (PAW, Γ point, dipole correction) then relaxed it for up to 12 steps, towards 0.12 eV/Å. Atoms tagged 0 stayed where the potentials put them, and those tagged 2 moved as one body. The undoped stacks' and crystalline oxides' values were calculated beforehand in the DFT code, with the same PAW files. A threshold shift is the vacuum step of a blank, which is the same stack with a layer of HfO₂, less this stack's.", "check_against_measurements": "This method missed its check: for six elements, differences between mean shifts were 0.32 V off, where 0.25 was allowed and predicting no change gives 0.44. That supports a large change's direction, and not its size. The other quantities are unchecked. No measured shift was compared for Rb.", "limits": "There is no silicon channel, gate metal or fixed charge, and the layer was put at the interface by hand. The potentials have no explicit long-range electrostatics. PET-MAD's energies favour large dipoles more than r²SCAN's do, so it probably exaggerates differences between layers. The slab's free faces can set its gap. The melt's height is fixed by an assumed volume for each oxide, which the added thickness mostly repeats.", "note": "This is one small glass. Its step scatters from glass to glass by 0.6 to 1.2 V, depending on the layer, so only the mean of many is a prediction. A state's shares are as the DFT code divides it among the atoms, and another division would give other shares.", "zero_of_the_shifts": "The blank only adds HfO₂ to HfO₂, which should shift nothing, yet its vacuum step lies 0.26 ± 0.05 V from that of the stack with no layer, for an unknown cause. So the zero of these shifts is unsure by about that much, and those from the blank were mostly more negative than the measured ones.", "threshold_shift_of_all_cells_V": {"mean": -1.719, "standard_error": 0.12, "cells": 122, "mean_from_the_stack_with_no_layer": -1.463}, "r2SCAN": {"vacuum_step_hafnia_less_silica_eV": 0.672, "slab_gap_eV": 3.144, "highest_filled_state_shares": {"O": 0.92, "Si": 0.0, "Hf": 0.05, "Rb": 0.03, "Mg": 0.0}, "lowest_empty_state_shares": {"O": 0.63, "Si": 0.26, "Hf": 0.01, "Rb": 0.06, "Mg": 0.03}, "threshold_shift_V": -1.406, "largest_force_left_eV_per_angstrom": 0.088, "dopants": {"Mg": {"effective_coordination_number": 3.28, "oxygen_bond_angstrom": 1.981, "share_of_its_oxygens_on_Si": 1.0, "share_of_its_oxygens_on_Hf": 0.0}, "Rb": {"effective_coordination_number": 5.0, "oxygen_bond_angstrom": 2.906, "share_of_its_oxygens_on_Si": 0.52, "share_of_its_oxygens_on_Hf": 0.57}}, "Si_O_Si_bridges": 44, "oxygens_on_one_Si": 8, "O_O_bonds": 0}, "structure_from_the_learned_potentials": {"cell_angstrom": [10.5, 10.5, 29.0], "elements": "O O Si O O O O O O O Si O O O Si Si O O Si Si O O Si Si O O Si O Si Si O Si Si Si Si Si O Si Si O Si O Si O O O O O Si O O O O O O Si O O O O O O O Si O O Si O O O O O O Hf Hf Hf O O O Hf O O O O O Hf O O O Hf Hf Hf O O O Hf O O O O O Hf O O O O O O O Hf O O O O Hf O Hf O O Hf Hf O O O Hf O O O O O Hf O Hf Hf Hf Hf O Hf O O O Hf O Hf Rb Mg Mg Rb Rb O O O Rb O Rb O Rb", "tags": "1010001011010010111101101000001110001111111110101111000010000010000101112211222121112211111212222121121221212212111112122111222222211112111222211111111111111", "positions_angstrom": [[8.399, 8.565, 10.101], [10.096, 2.97, 6.068], [1.218, 9.802, 11.108], [10.276, 7.886, 8.191], [8.275, 9.634, 7.548], [0.673, 5.413, 7.309], [8.19, 4.924, 10.382], [6.567, 9.819, 5.403], [1.388, 6.352, 9.746], [2.538, 10.426, 11.719], [7.968, 6.648, 6.417], [10.008, 3.82, 13.623], [10.433, 0.871, 7.612], [6.603, 4.826, 8.409], [9.082, 0.195, 12.515], [10.237, 1.318, 6.058], [5.322, 1.783, 11.148], [10.294, 0.087, 11.43], [6.929, 2.238, 11.72], [1.908, 6.846, 11.247], [8.426, 7.992, 5.561], [1.309, 2.244, 12.37], [4.533, 2.871, 10.184], [3.906, 7.888, 7.967], [3.607, 7.057, 11.456], [9.047, 0.356, 5.433], [1.273, 0.52, 8.443], [5.052, 3.951, 6.587], [8.095, 9.594, 5.935], [8.754, 8.41, 8.499], [5.39, 4.19, 10.507], [4.997, 7.688, 10.77], [1.378, 2.716, 10.809], [2.573, 0.771, 5.903], [4.541, 2.48, 7.038], [5.128, 10.182, 6.068], [1.144, 8.248, 11.559], [2.883, 2.109, 15.471], [7.896, 8.127, 11.655], [8.569, 9.175, 12.759], [6.61, 5.131, 9.966], [6.155, 8.43, 11.73], [0.273, 2.423, 13.705], [3.038, 3.093, 10.892], [1.371, 5.766, 12.288], [2.347, 10.496, 7.339], [6.793, 3.351, 12.806], [4.578, 6.407, 7.818], [9.024, 3.585, 9.95], [10.474, 3.635, 10.785], [6.047, 6.565, 10.276], [7.929, 2.468, 10.352], [7.896, 7.128, 7.986], [5.435, 1.147, 6.75], [3.135, 2.264, 6.242], [9.962, 4.317, 7.03], [7.644, 0.867, 12.202], [4.354, 2.448, 8.644], [2.32, 7.533, 7.728], [6.473, 6.124, 6.06], [8.878, 5.3, 6.307], [1.109, 0.936, 5.223], [4.36, 8.43, 9.458], [0.96, 6.769, 8.203], [9.624, 3.639, 8.477], [4.681, 8.892, 6.953], [5.628, 5.337, 7.21], [1.419, 1.838, 9.451], [3.78, 10.468, 5.144], [8.439, 6.721, 12.193], [9.783, 1.072, 13.724], [1.214, 9.798, 9.474], [5.839, 5.621, 21.846], [7.094, 2.119, 23.427], [8.672, 3.828, 18.686], [6.02, 2.1, 19.658], [8.562, 5.623, 22.032], [5.84, 2.12, 21.845], [5.802, 0.37, 23.802], [3.316, 7.345, 17.976], [5.8, 7.376, 23.801], [1.894, 0.326, 19.918], [4.627, 0.382, 20.154], [7.187, 3.852, 20.026], [0.547, 3.872, 23.793], [9.678, 7.371, 22.32], [3.305, 3.496, 16.222], [9.948, 7.338, 20.083], [7.128, 0.167, 19.607], [3.299, 0.378, 18.352], [8.822, 0.527, 18.632], [7.096, 9.118, 23.427], [4.77, 2.087, 18.149], [3.314, 2.122, 22.041], [5.842, 9.116, 21.843], [9.676, 3.871, 22.319], [0.548, 0.371, 23.794], [7.516, 5.404, 18.05], [8.564, 9.12, 22.033], [4.699, 3.872, 20.087], [7.11, 7.61, 19.222], [4.426, 7.374, 22.331], [2.209, 5.532, 18.079], [8.243, 7.369, 23.85], [2.988, 3.871, 23.853], [4.742, 7.327, 20.208], [5.8, 3.874, 23.802], [9.95, 3.84, 20.245], [8.241, 3.871, 23.845], [1.839, 9.12, 23.427], [7.532, 2.166, 18.1], [0.546, 7.371, 23.794], [4.668, 9.149, 18.071], [2.003, 3.909, 19.981], [6.034, 5.657, 19.592], [3.097, 7.366, 16.105], [0.922, 2.168, 19.762], [0.59, 5.615, 21.837], [9.69, 9.259, 18.207], [1.84, 5.619, 23.426], [7.095, 5.621, 23.426], [1.974, 7.392, 19.763], [8.969, 7.371, 16.288], [9.9, 0.449, 20.243], [9.677, 0.372, 22.321], [3.312, 9.124, 22.041], [2.988, 0.372, 23.856], [3.312, 5.623, 22.04], [0.587, 2.119, 21.839], [8.243, 0.37, 23.848], [4.428, 0.372, 22.332], [2.068, 9.19, 18.027], [8.815, 7.11, 18.141], [0.804, 9.056, 19.652], [5.791, 9.054, 19.728], [4.428, 3.874, 22.33], [2.245, 2.158, 18.254], [3.417, 3.871, 18.359], [4.735, 5.635, 18.103], [0.589, 9.116, 21.839], [8.56, 2.12, 22.033], [1.841, 2.121, 23.425], [2.986, 7.371, 23.854], [0.916, 5.643, 19.708], [6.164, 2.48, 15.605], [9.933, 5.307, 12.271], [3.412, 1.418, 12.396], [0.625, 9.232, 15.649], [4.616, 9.242, 14.954], [3.11, 0.704, 16.268], [1.28, 2.26, 14.967], [3.8, 1.999, 14.119], [0.972, 5.417, 15.705], [10.017, 2.155, 18.248], [7.575, 5.78, 14.73], [10.04, 5.416, 18.202], [3.862, 4.833, 13.446]]}, "structure_after_r2SCAN": {"cell_angstrom": [10.5, 10.5, 29.0], "elements": "O O Si O O O O O O O Si O O O Si Si O O Si Si O O Si Si O O Si O Si Si O Si Si Si Si Si O Si Si O Si O Si O O O O O Si O O O O O O Si O O O O O O O Si O O Si O O O O O O Hf Hf Hf O O O Hf O O O O O Hf O O O Hf Hf Hf O O O Hf O O O O O Hf O O O O O O O Hf O O O O Hf O Hf O O Hf Hf O O O Hf O O O O O Hf O Hf Hf Hf Hf O Hf O O O Hf O Hf Rb Mg Mg Rb Rb O O O Rb O Rb O Rb", "tags": "1010001011010010111101101000001110001111111110101111000010000010000101112211222121112211111212222121121221212212111112122111222222211112111222211111111111111", "positions_angstrom": [[8.375, 8.561, 10.09], [10.096, 2.97, 6.068], [1.189, 9.741, 11.068], [10.276, 7.886, 8.191], [8.275, 9.634, 7.548], [0.673, 5.413, 7.309], [8.171, 4.898, 10.372], [6.567, 9.819, 5.403], [1.391, 6.317, 9.727], [2.53, 10.346, 11.638], [7.968, 6.648, 6.417], [9.992, 3.746, 13.556], [10.433, 0.871, 7.612], [6.603, 4.826, 8.409], [9.046, 0.137, 12.463], [10.237, 1.318, 6.058], [5.326, 1.764, 11.067], [10.266, 0.009, 11.394], [6.935, 2.178, 11.622], [1.893, 6.799, 11.239], [8.426, 7.992, 5.561], [1.257, 2.151, 12.284], [4.517, 2.89, 10.178], [3.906, 7.888, 7.967], [3.582, 7.032, 11.419], [9.047, 0.356, 5.433], [1.273, 0.52, 8.443], [5.052, 3.951, 6.587], [8.095, 9.594, 5.935], [8.754, 8.41, 8.499], [5.354, 4.214, 10.492], [4.973, 7.673, 10.758], [1.358, 2.718, 10.777], [2.573, 0.771, 5.903], [4.541, 2.48, 7.038], [5.128, 10.182, 6.068], [1.103, 8.192, 11.524], [2.917, 2.003, 15.264], [7.862, 8.098, 11.642], [8.536, 9.131, 12.751], [6.595, 5.128, 9.97], [6.128, 8.412, 11.715], [0.248, 2.347, 13.636], [3.016, 3.081, 10.857], [1.351, 5.723, 12.275], [2.347, 10.496, 7.339], [6.868, 3.31, 12.688], [4.578, 6.407, 7.818], [9.009, 3.57, 9.938], [10.461, 3.633, 10.756], [6.033, 6.57, 10.243], [7.923, 2.423, 10.253], [7.896, 7.128, 7.986], [5.435, 1.147, 6.75], [3.135, 2.264, 6.242], [9.962, 4.317, 7.03], [7.613, 0.785, 12.079], [4.354, 2.448, 8.644], [2.32, 7.533, 7.728], [6.473, 6.124, 6.06], [8.878, 5.3, 6.307], [1.109, 0.936, 5.223], [4.352, 8.434, 9.449], [0.96, 6.769, 8.203], [9.624, 3.639, 8.477], [4.681, 8.892, 6.953], [5.628, 5.337, 7.21], [1.423, 1.839, 9.418], [3.78, 10.468, 5.144], [8.385, 6.682, 12.153], [9.716, 1.032, 13.661], [1.181, 9.777, 9.435], [5.875, 5.447, 21.49], [7.13, 1.945, 23.071], [8.71, 3.662, 18.336], [6.074, 1.929, 19.32], [8.598, 5.449, 21.676], [5.876, 1.946, 21.489], [5.838, 0.196, 23.446], [3.377, 7.172, 17.704], [5.836, 7.202, 23.446], [1.926, 0.154, 19.588], [4.668, 0.205, 19.8], [7.238, 3.694, 19.672], [0.583, 3.698, 23.438], [9.714, 7.197, 21.964], [3.346, 3.39, 15.992], [9.98, 7.173, 19.716], [7.167, -0.008, 19.234], [3.341, 0.208, 18.059], [8.86, 0.353, 18.265], [7.132, 8.944, 23.071], [4.808, 1.921, 17.832], [3.35, 1.948, 21.686], [5.878, 8.942, 21.488], [9.713, 3.697, 21.963], [0.584, 0.197, 23.438], [7.555, 5.244, 17.683], [8.6, 8.946, 21.678], [4.755, 3.709, 19.752], [7.147, 7.445, 18.859], [4.462, 7.2, 21.976], [2.256, 5.382, 17.782], [8.28, 7.195, 23.494], [3.025, 3.697, 23.498], [4.766, 7.158, 19.818], [5.837, 3.7, 23.446], [9.99, 3.667, 19.883], [8.277, 3.697, 23.49], [1.875, 8.946, 23.071], [7.561, 2.002, 17.756], [0.583, 7.197, 23.438], [4.73, 8.991, 17.716], [2.037, 3.734, 19.662], [6.081, 5.488, 19.244], [3.21, 7.153, 15.804], [0.939, 1.998, 19.415], [0.626, 5.441, 21.482], [9.725, 9.092, 17.846], [1.876, 5.445, 23.07], [7.132, 5.447, 23.071], [2.002, 7.234, 19.444], [9.068, 7.174, 15.95], [9.926, 0.28, 19.873], [9.713, 0.198, 21.965], [3.348, 8.95, 21.685], [3.024, 0.198, 23.5], [3.349, 5.449, 21.684], [0.623, 1.945, 21.484], [8.279, 0.196, 23.493], [4.464, 0.198, 21.977], [2.121, 9.011, 17.697], [8.866, 6.947, 17.814], [0.834, 8.895, 19.31], [5.844, 8.89, 19.382], [4.464, 3.7, 21.974], [2.278, 1.984, 17.931], [3.448, 3.709, 18.091], [4.787, 5.451, 17.759], [0.625, 8.942, 21.483], [8.596, 1.946, 21.677], [1.877, 1.947, 23.07], [3.022, 7.197, 23.499], [0.946, 5.47, 19.382], [6.193, 2.228, 15.377], [9.896, 5.293, 12.288], [3.396, 1.367, 12.25], [0.733, 9.056, 15.319], [4.705, 9.102, 14.786], [3.185, 0.561, 15.964], [1.29, 2.141, 14.848], [3.822, 1.996, 13.908], [0.943, 5.343, 15.476], [10.047, 1.984, 17.883], [7.448, 5.553, 14.695], [10.078, 5.248, 17.863], [3.862, 5.021, 13.756]]}, "run_times": ["melt and quench of 2 cells with the learned potential PET-MAD, 64 runs (157 atoms): 2,213 to 6,063 s each on 4 vCPUs (AMD EPYC, Intel Xeon).", "r²SCAN relaxation, 122 runs (157 atoms): 121 to 1,077 s each on 16 vCPUs (AMD EPYC, Intel Xeon).", "HSE06 single point, 4 runs (157 atoms): 434 to 821 s each on 16 vCPUs (AMD EPYC, Intel Xeon)."]}